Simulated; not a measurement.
{"material": "amorphous Al₆₉Si₂₆B₅ oxide", "family": "silicate glasses and oxynitrides", "design": {"base": "Al", "second": "B", "second_percent": 5, "third": "Si", "third_percent": 26, "fourth": null, "fourth_percent": 0, "nitrogen": 0}, "nominal_atomic_percent": {"Al": 26.24, "B": 1.9, "O": 61.98, "Si": 9.89}, "method": "One cell of this glass, which learned potentials quenched from the melt and DFT then relaxed. One cell's values scatter about the glass's. Springs kept the hot anions from pairing. So fast a quench leaves more disorder than a real glass has, and the composition may really crystallise or unmix. VASP then calculated the cells in r²SCAN+rVV10 at one k-point, without spin. A cell counts as relaxed if no force is over 0.15 eV/Å. A learned potential proposes how the ions follow a strain or a field, and directions in which it slides are pinned. That can leave one cell's modulus a fifth too high. The moduli are Voigt's averages, an upper bound. Neighbours are counted within 1.32 times the cation's usual distance to its three nearest anions, and their means are over the cations. The mean bond length averages each kind of bond's median. The formation energy is from the elements' crystals and molecules, whose runs had their own cutoff and k-meshes, with no correction. The electrons' responses are plain r²SCAN's. The spectrum is of independent electrons on a finer mesh, with the empty bands raised by HSE06's shift. Tauc's line is fitted where α is 30,000 to 200,000 per cm, and no gap is given where it ends well below the cells' lowest transitions. The index is at 633 nm, from ε∞ in a finite field, with that spectrum's dispersion.", "check_against_measurements": {"summary": "Against measurements on dense films and bulk glasses of oxides and oxynitrides, this method's mean error, and its root-mean-square error in a change, were: density 1% low and 5% (45 cases); Young's modulus 18% low and 21% (29 cases); index 1% high and 3% (34 cases); dielectric constant κ 3% low and 37% (76 cases); Tauc gap 13% low and 23% (31 cases, and 1 with no value). Over amorphous materials of all sorts, they were 1% high and 2% for 50 bond lengths, and 1% high and 13% for 53 coordination numbers. No formation energy or thermal conductivity was compared.", "properties": {"density": {"bar": "met", "least_change_taken_as_resolved": "12%"}, "Young's modulus": {"bar": "missed, with an error in a change of 21% (23% among films), against a bar of 11% and 64% for predicting no change", "least_change_taken_as_resolved": "26%"}, "refractive index": {"bar": "missed, with an error in a change of 4.1% among films, against a bar of 3.5% and 19% for predicting no change", "least_change_taken_as_resolved": "7%"}, "dielectric constant κ": {"bar": "missed, with an error in a change of 37% (45% among films), against a bar of 15% and 90% for predicting no change", "least_change_taken_as_resolved": "45%"}, "Tauc gap": {"bar": "missed, with an error in a change of 23%, against a bar of 9% and 39% for predicting no change", "least_change_taken_as_resolved": "26%"}, "mean bond length": {"bar": "missed, with an error in a change of 2.7% among films, against a bar of 2% and 22% for predicting no change", "least_change_taken_as_resolved": "4%"}, "mean coordination number": {"bar": "missed, with an error in a change of 13% (15% among films), against a bar of 10% and 69% for predicting no change", "least_change_taken_as_resolved": "17%"}}}, "atoms_in_the_cell": {"Al": 26, "B": 2, "O": 62, "Si": 10}, "density_g_per_cm3": 2.733, "youngs_modulus_gpa": 113.684, "mean_coordination": 4.289, "mean_bond_length_angstrom": 1.741, "formation_energy_ev_per_atom": -3.066, "bulk_modulus_gpa": 72.989, "shear_modulus_gpa": 45.825, "failures": [], "structure_from_the_learned_potential": {"cubic_cell_side_angstrom": 10.706, "positions_angstrom": {"Al": [[2.437, 0.408, 10.028], [7.612, 8.762, 5.63], [5.182, 7.168, 6.797], [8.405, 9.091, 2.686], [2.492, 10.09, 1.578], [7.004, 1.001, 4.973], [5.416, 9.562, 8.106], [6.153, 3.735, 3.074], [6.943, 1.345, 1.803], [10.691, 1.538, 8.747], [1.652, 4.238, 9.243], [3.394, 8.897, 4.13], [5.051, 4.549, 8.959], [1.223, 2.851, 6.578], [5.094, 0.189, 10.695], [6.953, 8.315, 10.516], [3.872, 2.195, 8.416], [4.738, 0.671, 3.383], [8.799, 3.452, 0.981], [8.294, 3.663, 5.578], [2.121, 6.457, 4.911], [4.492, 0.536, 5.966], [9.741, 0.711, 5.593], [0.881, 2.392, 1.024], [3.385, 3.231, 4.667], [6.032, 7.011, 3.686]], "B": [[6.482, 2.463, 7.385], [9.624, 1.101, 2.793]], "O": [[1.225, 8.982, 1.592], [6.164, 8.709, 6.723], [2.743, 5.309, 3.79], [5.999, 6.358, 5.395], [3.368, 3.993, 9.074], [6.023, 5.579, 2.468], [4.181, 3.514, 2.882], [9.852, 6.179, 8.13], [7.344, 8.222, 3.903], [1.802, 7.992, 3.984], [1.09, 0.06, 8.893], [3.311, 10.273, 3.068], [3.372, 7.114, 6.061], [4.533, 7.785, 3.58], [7.058, 3.816, 6.872], [3.706, 5.64, 1.27], [5.376, 0.444, 1.72], [10.373, 0.84, 3.847], [1.637, 8.53, 7.702], [6.87, 1.211, 10.679], [6.21, 1.877, 3.496], [5.415, 5.59, 7.561], [4.495, 0.291, 7.723], [5.591, 10.487, 4.7], [10.698, 10.191, 6.473], [9.639, 4.598, 5.929], [4.528, 4.093, 5.637], [7.906, 8.868, 1.101], [3.311, 9.624, 5.807], [8.497, 3.176, 10.033], [8.498, 2.034, 5.134], [7.716, 7.541, 9.146], [8.189, 10.397, 5.409], [7.336, 3.155, 1.85], [5.973, 1.726, 6.251], [8.614, 7.756, 6.586], [5.656, 7.404, 0.565], [7.448, 1.689, 8.058], [1.775, 0.919, 0.954], [10.472, 1.937, 7.016], [1.162, 5.498, 10.33], [5.718, 4.889, 10.508], [0.91, 4.347, 7.633], [0.778, 6.502, 2.165], [5.445, 2.938, 8.278], [3.772, 1.523, 4.671], [9.967, 2.1, 1.77], [5.992, 9.664, 9.729], [9.962, 8.778, 8.644], [8.392, 0.416, 2.537], [2.471, 2.031, 7.461], [1.709, 3.282, 5.023], [3.454, 9.892, 0.117], [6.937, 4.292, 4.571], [9.937, 8.48, 3.214], [0.797, 6.353, 5.954], [9.341, 0.826, 9.539], [9.861, 4.739, 1.248], [4.2, 8.23, 8.026], [3.897, 1.409, 9.974], [1.67, 3.992, 1.69], [0.853, 2.699, 9.922]], "Si": [[3.003, 8.471, 6.937], [0.602, 5.342, 1.094], [8.969, 7.565, 8.142], [10.581, 5.456, 6.885], [0.67, 8.038, 2.731], [3.105, 4.667, 2.381], [5.924, 4.769, 5.995], [7.996, 1.71, 9.572], [0.403, 9.569, 7.864], [5.309, 5.923, 0.955]]}}, "structure_relaxed_by_dft": {"cubic_cell_side_angstrom": 10.664, "positions_angstrom": {"Al": [[2.415, 0.363, 10.015], [7.62, 8.681, 5.613], [5.168, 7.155, 6.78], [8.389, 9.064, 2.669], [2.474, 10.006, 1.591], [6.884, 0.983, 5.022], [5.447, 9.543, 8.048], [6.121, 3.715, 3.045], [6.904, 1.322, 1.809], [10.602, 1.525, 8.74], [1.627, 4.231, 9.226], [3.41, 8.908, 4.185], [4.994, 4.537, 8.936], [1.319, 2.779, 6.505], [5.071, 0.152, 10.657], [6.969, 8.273, 10.455], [3.928, 2.125, 8.379], [4.684, 0.687, 3.381], [8.755, 3.431, 0.956], [8.261, 3.652, 5.545], [2.165, 6.432, 4.878], [4.222, 0.748, 6.008], [9.669, 0.685, 5.573], [0.889, 2.37, 1.031], [3.314, 3.334, 4.585], [6.012, 6.998, 3.674]], "B": [[6.451, 2.494, 7.362], [9.585, 1.089, 2.783]], "O": [[1.195, 8.914, 1.58], [6.19, 8.651, 6.708], [2.783, 5.254, 3.763], [6.007, 6.353, 5.383], [3.322, 3.904, 9.015], [5.993, 5.587, 2.458], [4.209, 3.53, 2.769], [9.873, 6.097, 8.11], [7.321, 8.198, 3.878], [1.822, 7.965, 3.983], [1.094, 0.081, 8.843], [3.275, 10.231, 3.074], [3.388, 7.142, 6.025], [4.514, 7.772, 3.596], [7.038, 3.845, 6.854], [3.665, 5.714, 1.239], [5.347, 0.409, 1.725], [10.325, 0.842, 3.851], [1.618, 8.469, 7.731], [6.808, 1.206, 10.632], [6.194, 1.847, 3.488], [5.349, 5.572, 7.538], [4.534, 0.313, 7.738], [5.414, 10.501, 4.785], [10.597, 10.113, 6.468], [9.616, 4.57, 5.89], [4.484, 4.138, 5.571], [7.945, 8.794, 1.075], [3.179, 9.664, 5.841], [8.482, 3.133, 9.961], [8.424, 2.001, 5.179], [7.693, 7.427, 9.105], [8.106, 10.34, 5.394], [7.298, 3.135, 1.823], [5.86, 1.82, 6.235], [8.638, 7.677, 6.556], [5.642, 7.423, 0.555], [7.426, 1.667, 7.982], [1.751, 0.879, 0.966], [10.533, 1.899, 7.008], [1.155, 5.505, 10.293], [5.661, 4.882, 10.481], [0.969, 4.257, 7.584], [0.765, 6.454, 2.213], [5.469, 2.945, 8.323], [3.687, 1.628, 4.532], [9.929, 2.097, 1.762], [6.013, 9.62, 9.679], [9.915, 8.704, 8.66], [8.368, 0.392, 2.504], [2.795, 1.95, 7.063], [1.63, 3.338, 4.949], [3.439, 9.81, 0.127], [6.907, 4.273, 4.537], [9.904, 8.462, 3.264], [0.862, 6.296, 5.943], [9.267, 0.76, 9.496], [9.803, 4.726, 1.23], [4.199, 8.234, 8.001], [3.848, 1.39, 9.955], [1.676, 3.977, 1.657], [0.848, 2.672, 9.882]], "Si": [[2.975, 8.469, 6.944], [0.584, 5.336, 1.099], [8.964, 7.469, 8.12], [10.592, 5.381, 6.845], [0.669, 8.001, 2.761], [3.116, 4.673, 2.31], [5.897, 4.765, 5.958], [7.933, 1.672, 9.516], [0.378, 9.506, 7.857], [5.285, 5.949, 0.952]]}}, "run_times": ["melt and quench on the learned potential PET-MAD-S 1.6 (with VASP's single points, to correct its pressure), 6 runs (97 to 100 atoms): 6,374 to 7,388 s each on 4 vCPUs (AMD EPYC).", "r²SCAN+rVV10 relaxation in VASP, 6 runs (97 to 100 atoms): 262 to 506 s each on 16 vCPUs (AMD EPYC).", "r²SCAN response to a field in VASP, 4 runs (97 to 100 atoms): 882 to 935 s each on 16 vCPUs (AMD EPYC).", "r²SCAN+rVV10 force constants in VASP, 4 runs (97 to 100 atoms): 453 to 710 s each on 16 vCPUs (AMD EPYC).", "r²SCAN+rVV10 elastic constants in VASP, 5 runs (97 to 100 atoms): 569 to 1,388 s each on 16 vCPUs (AMD EPYC).", "HSE06 levels in VASP, 4 runs (97 to 100 atoms): 66 to 125 s each on 16 vCPUs (AMD EPYC, Intel Xeon).", "r²SCAN optical spectrum in VASP, 4 runs (97 to 100 atoms): 337 to 687 s each on 16 vCPUs (AMD EPYC).", "r²SCAN+rVV10 elastic constants in VASP, with no result: 743 s on 16 vCPUs (AMD EPYC)."]}